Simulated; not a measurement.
{"formula": "BiZnF5", "space_group": "C2/c", "property": "effective masses", "method": {"name": "r²SCAN without spin–orbit coupling or phonons, as the bare bands' conductivity masses, averaged over each edge's carriers at 300 K", "program": "The DFT code and BoltzTraP2 26.3.1", "known_error": "Without spin–orbit coupling, masses in compounds of Tl, Pb, Bi, Po or At can be far off, and in our tests on two lead chalcogenides were about four times the measured ones or more."}, "notes": ["A carrier's mass is the harmonic mean over directions.", "The distance to the next band is the least at one k-point, among the states within 0.1 eV of the edge.", "Spin–orbit coupling on its heavy atoms can change the masses markedly.", "Coordinates of k are in the reciprocal axes of the conventional cell.", "The remaining notes are on the crystal's structure and ground state.", "Without spin–orbit coupling, the gap in r²SCAN of a compound of Pb, Bi or Po can be far wider than the real one, as it is in PbTe and Bi₂Te₃.", "With spin–orbit coupling a gap in r²SCAN is usually too narrow, so it needn't be nearer the real one than the gap without."], "caution": "Some of these results are doubtful; see the notes after them.", "values": {"electron_mass_mₑ": 0.69, "electron_masses_by_direction_mₑ": {"along c": 0.44, "normal to the bc plane": 0.88, "along b": 1.0}, "electron_density_of_states_mass_mₑ": 1.1, "effective_density_of_conduction_states_at_300_K_per_cm3": 2.9e+19, "conduction_bottom_at": "zone-boundary point k = (0.5, 0.5, 0)", "distance_to_the_next_conduction_band_eV": 0.6, "hole_mass_mₑ": 1.6, "hole_masses_by_direction_mₑ": {"normal to the bc plane": 0.85, "along b": 1.7, "along c": 15}, "hole_density_of_states_mass_mₑ": 2.8, "effective_density_of_valence_states_at_300_K_per_cm3": 1.2e+20, "valence_top_at": "zone-boundary point k = (1, 0, 0)", "distance_to_the_next_valence_band_eV": 0.13}, "structure": {"cell": {"a": 9.204, "b": 6.627, "c": 8.488, "beta": 118.14}, "sites": [["Bi", "4a", 0, 0, 0], ["Zn", "4e", 0, 0.4853, 0.25], ["F", "4e", 0, 0.1443, 0.25], ["F", "8f", 0.0384, 0.3179, 0.9395], ["F", "8f", 0.2302, 0.4362, 0.3366]], "relaxed_in": "r²SCAN", "starting_structure": "a calculated one from the Materials Project"}, "ground_state": {"method": "r²SCAN", "program": "dft", "energy_above_hull_meV_per_atom": 137, "magnetic_order": "none"}, "notes_on_the_results": {"notes": ["HSE06 puts the valence top near k = (0.67, 0, −0.17), so the holes' masses may differ from these.", "The remaining notes are on the crystal's structure and ground state.", "Another structure of this formula, one from the Materials Project in space group C2/c too but with its atoms arranged differently, lies 76 meV per atom below the crystal."]}, "run_times": {"this_property": ["r²SCAN single point with band energies, 5 runs (14 atoms, 48 k-points): from 7 s (bands at 263 k-points) to 21 s (bands at 290 k-points) on 16 vCPUs, summing to 53 s.", "BoltzTraP2, band interpolation and Boltzmann transport (14 atoms, 3 bands, 585 irreducible k-points): 7 s on 4 vCPUs (AMD EPYC).", "Together these used 15 vCPU-minutes."]}}